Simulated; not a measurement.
{"formula": "CaCoN", "space_group": "P4_2/mmc", "property": "lattice thermal conductivity", "of": {"temperature_K": 300}, "method": {"name": "the phonons' Boltzmann equation with three-phonon, four-phonon and isotope scattering but none by spins, and wave-like tunnelling between branches, on forces from r²SCAN", "program": "The DFT code, phono3py 4.13 and FourPhonon 1.3, with our own scripts for the force constants", "known_error": "In our test of r²SCAN near 300 K on 44 crystals that are bonded in three dimensions, it lay typically 13% above single crystals' measured values and 50% above polycrystals', and one in ten was off by a factor of 2. None of those was a metal or a magnet, or held hydrogen."}, "notes": ["The conductivity is a mean over directions, for the perfect lattice as it is at 0 K, whether or not that survives to this temperature.", "The force constants were fitted to the forces in 54 randomly displaced supercells, without the long-range forces of Born charges, for which the crystal's gap in r²SCAN is too narrow.", "The forces are those of the antiferromagnetic state that was calculated, at 0 K. Heat that the spins carry is left out, and so is their scattering of phonons. That scattering would lower the lattice's part, above all where the spins are disordered. In our test at 300 K, MnF₂, MnO and MnTe, and NiO and Fe₂O₃ with a U, came out at 0.7 to 1.4 times their measured conductivities, but Cr₂O₃ at 3.4 times.", "The strongest bonds set the cubic forces' share, which says little of a loosely held atom.", "The carriers' medians are weighted by the heat that each mode carries, and that of the free path needn't be the product of the other two. These medians follow whichever modes still carry the heat, so more scattering can raise them.", "The carriers' speed along a direction is only its part that way, and the figures that name no direction are of the mean.", "Branches are counted from the lowest at each wavevector.", "The phonons' mesh has 2,601 wavevectors, and a listed mode's share of the heat is that of all its equivalent wavevectors together. The modes nearest Γ also stand for the longer waves that the mesh misses, so their shares, and those of the lowest frequencies, depend on the mesh.", "Tunnelling between branches is in the conductivity, and is left out of the shares of the heat and of the medians.", "The grains' walls are taken to scatter every phonon. The values by axis within one grain include tunnelling.", "The crystal is taken as perfectly ordered, and any mixing of its elements on one kind of site, as in a solid solution, would usually lower the conductivity, and greatly if their masses differ widely.", "The heat capacity and the diffusivity too are the vibrations' alone.", "Wavevectors q are in the reciprocal axes of the conventional cell.", "The remaining notes are on the crystal's structure and ground state.", "r²SCAN can choose the wrong magnetic order, or give one to a crystal that really has none."], "caution": "Some of these results are doubtful; see the notes after them.", "structure": {"cell": {"a": 3.553, "c": 7.074}, "sites": [["Ca", "2e", 0, 0, 0.25], ["Co", "2b", 0.5, 0.5, 0], ["N", "2c", 0, 0.5, 0]], "relaxed_in": "r²SCAN", "starting_structure": "a calculated one, made by putting other elements into a structure from the Materials Project or the Crystallography Open Database and relaxing it with the learned potential PET-OMat"}, "values": {"conductivity_W_per_m_K": 22, "conductivity_by_axis_W_per_m_K": {"a": 29, "b": 29, "c": 7.5}, "isotopically_pure_conductivity_W_per_m_K": 22, "conductivity_in_100_nm_grains_W_per_m_K": 16, "conductivity_by_axis_within_one_100_nm_grain_W_per_m_K": {"a": 21, "b": 21, "c": 4.5}, "frequency_below_which_heat_is_carried_in_100_nm_grains_cm-1": {"50%": 157, "90%": 321}, "percent_of_heat_by_the_lowest_three_branches_in_100_nm_grains": 39, "lattice_thermal_diffusivity_mm2_per_s": 9.7, "isochoric_heat_capacity_MJ_per_m3_K": 2.27, "heat_carriers": {"median_free_path_nm": 26, "median_speed_km_per_s": 3.8, "median_lifetime_ps": 7.3, "percent_of_heat_capacity_that_carries_half_the_heat": 6.4}, "heat_carriers_along_the_best_direction": {"median_speed_km_per_s": 3.3, "median_lifetime_ps": 6.7, "percent_of_heat_capacity_that_carries_half_the_heat": 3.2}, "heat_carriers_along_the_worst_direction": {"median_speed_km_per_s": 2.1, "median_lifetime_ps": 17, "percent_of_heat_capacity_that_carries_half_the_heat": 0.57}, "frequency_below_which_heat_is_carried_cm-1": {"50%": 134, "90%": 317}, "percent_of_heat_by_frequency_cm-1": {"0 to 50": 14, "50 to 100": 22, "100 to 150": 21, "150 to 200": 17, "200 to 250": 8, "250 to 300": 6, "300 to 350": 5, "350 to 400": 5, "over 400": 1}, "percent_of_heat_by_branch": {"1": 15, "2": 15, "3": 19, "4": 9, "5": 10, "6": 6, "7 to 18": 27}, "modes_that_carry_the_most_heat": [{"branch": 3, "at": "q = (1/17, 0, 0)", "equivalent_wavevectors": 4, "frequency_cm-1": 42, "speed_km_per_s": 7.0, "lifetime_ps": 66, "percent_of_heat": 2.1}, {"branch": 3, "at": "q = (1/17, 0, 1/9)", "equivalent_wavevectors": 8, "frequency_cm-1": 48, "speed_km_per_s": 6.3, "lifetime_ps": 38, "percent_of_heat": 1.6}, {"branch": 1, "at": "q = (1/17, 0, 0)", "equivalent_wavevectors": 4, "frequency_cm-1": 17, "speed_km_per_s": 3.0, "lifetime_ps": 250, "percent_of_heat": 1.5}, {"branch": 3, "at": "q = (1/17, 1/17, 0)", "equivalent_wavevectors": 4, "frequency_cm-1": 51, "speed_km_per_s": 6.1, "lifetime_ps": 61, "percent_of_heat": 1.3}, {"branch": 3, "at": "q = (0, 0, 1/9)", "equivalent_wavevectors": 2, "frequency_cm-1": 31, "speed_km_per_s": 5.8, "lifetime_ps": 110, "percent_of_heat": 1.1}, {"branch": 2, "at": "q = (1/17, 0, 1/9)", "equivalent_wavevectors": 8, "frequency_cm-1": 30, "speed_km_per_s": 3.8, "lifetime_ps": 69, "percent_of_heat": 1.1}, {"branch": 3, "at": "q = (1/17, 1/17, 1/9)", "equivalent_wavevectors": 8, "frequency_cm-1": 57, "speed_km_per_s": 5.8, "lifetime_ps": 33, "percent_of_heat": 1.1}, {"branch": 2, "at": "q = (2/17, 1/17, 1/9)", "equivalent_wavevectors": 16, "frequency_cm-1": 54, "speed_km_per_s": 4.5, "lifetime_ps": 29, "percent_of_heat": 0.9}], "heat_capacity_weighted_anharmonic_linewidth_percent_of_frequency": 1.0, "cubic_forces_at_classical_thermal_displacements_percent_of_harmonic": 16, "four_phonon_percent_of_heat_carrying_phonons_scattering": 6, "tunnelling_percent_of_conductivity": 2}, "ground_state": {"method": "r²SCAN", "program": "dft", "energy_above_hull_meV_per_atom": 0, "magnetic_order": "antiferromagnetic"}, "notes_on_the_results": {"notes": ["The conductivity would be 7% higher without four-phonon scattering, and 5% lower in the relaxation-time approximation.", "Our own correction for the longest sound waves, which phono3py's mesh samples poorly, gives 5% of the conductivity.", "By the fitted force constants, the lowest optical mode at Γ is 123 cm⁻¹, moving the atoms mostly perpendicular to c, with 78% of its kinetic energy on Co and 16% on N; and the lowest mode of the waves that double the cell, at Z, is 61 cm⁻¹, moving the atoms mostly perpendicular to c, with 45% of its kinetic energy on Co, 44% on Ca and 11% on N. A mode can be low because its atoms are heavy, so these shares needn't show which atom is held most loosely.", "The fitted force constants give no imaginary phonon.", "Its harmonic spectrum, by frozen waves, isn't settled, since shifts of the atoms by about 0.003 Å changed the energy or the moments by more than harmonic forces allow. So its stability isn't known, and the same may have spoilt the numbers here.", "The remaining notes are on the crystal's structure and ground state.", "Calculated moments can open a gap as narrow as this crystal's in one that is really a metal, as r²SCAN's do in TaSe₂, though a real gap may also be wider."]}, "run_times": {"this_property": ["Drawing of randomly displaced supercells: 1 s on 4 vCPUs (Intel Xeon).", "r²SCAN single point, 58 runs (spin-polarised): from 87 s (36 atoms, 36 k-points) to 16 min (60 atoms, 48 k-points) on 16 vCPUs (AMD EPYC), summing to 4.7 h.", "phono3py and FourPhonon, phonon Boltzmann transport with three-phonon scattering and randomly sampled four-phonon processes, after a fit of force constants to given forces (6 atoms, 2,601 three-phonon q-points): 3.8 min on 16 vCPUs (AMD EPYC).", "Together these used 77 vCPU-hours."]}}